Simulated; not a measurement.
{"material": "amorphous Al₀.₆Ga₀.₄O₁.₅ on 4H-SiC", "family": "amorphous insulators on GaN and silicon carbide", "design": {"channel": "4H-SiC", "host": "Al", "guest": "Ga", "share": 0.4, "nitrogen": 0}, "what": "band alignment of amorphous Al₀.₆Ga₀.₄O₁.₅ on 4H-SiC(0001)", "method": "The line-up is the mean of 10 stacks in r²SCAN, and the insulator's edges are the median of 6 vibrating cells in dielectric-dependent PBE0. All were quenched with the learned potential PET-MAD. The channel's edges are HSE06's, with spin–orbit coupling. The code is our DFT code, but for the channel's lattice and spin–orbit shift and the permittivity, which are VASP's. The interfaces are abrupt, with no interlayer. A stack has a gap if r²SCAN gives it over 0.3 eV at its one k-point. The others are averaged in, and the barriers are unsound if they are the majority. The optical permittivity is from r²SCAN in VASP.", "check_against_measurements": {"summary": "Barriers for holes were compared with 18 photoemission values from three groups, mostly of simple oxides on GaN. A change of insulator within one group's values was 0.63 eV off, against 1.03 eV for predicting no change, but among the metal oxides alone it was hardly better than predicting no change. Barriers for electrons failed the same check (1.6 eV off, no better than no change), and oxynitrides, the interface's own dipole and the other properties are unchecked.", "properties": {"barrier for holes": {"bar": "missed, with an error in a change of 0.63 eV, where 0.5 was allowed and predicting no change gives 1.03", "least_change_taken_as_resolved": "0.65 eV"}}, "failed": {"barrier for electrons": "an error in a change of 1.63 eV, against a bar of 0.50 and 1.60 for predicting no change"}}, "known_limit": "Against 12 measured cases on GaN and SiC, ten of this method's conduction edges were within about 0.8 eV, as often high as low. MgO's was about 3 eV too low, and that of an oxide of Al and Ti 1.5 eV too high. So a change in the barrier for electrons between insulators was no better than predicting none.", "caveats": ["By our own rule, a cell is partly crystallised if its cations' strongest Bragg peak is over half a perfect crystal's. Glassy ones have 0.15 to 0.4 of it, and some lie between.", "The hybrid's gaps of these glasses can miss those of real films by about 2 eV either way. Silica's is 9.9 eV against a measured 8.9 (Afanas'ev and Stesmans, 2000), and MgO's barriers on GaN are 2.3 eV for holes and 0.1 for electrons, against a measured 1.2 and 2.8 (Supardan and colleagues, 2019)."], "against_photoemission": "This very pair wasn't compared. In the check's Al₂O₃ on 4H-SiC, the insulator's conduction edge over the channel's valence edge is 0.82 eV below one group's measured value, and the barrier for holes is 0.71 eV above one group's measured value. This design may miss by another amount.", "percent_of_stacks_with_a_gap": 90.0, "channel_gap_ev": 3.137, "values": {"electron_barrier_ev": -0.139, "hole_barrier_ev": 3.088, "insulator_gap_ev": 6.086, "density_g_cm3": 3.702, "optical_permittivity": 2.876}, "standard_errors_of_sampling": {"electron_barrier_ev": 0.163, "hole_barrier_ev": 0.166, "insulator_gap_ev": 0.097, "density_g_cm3": 0.055, "optical_permittivity": 0.036}, "partly_crystallised_but_counted_with_the_rest": {"stacks": "0 of 10", "cells_of_the_glass": "0 of 6"}, "definitions": "The barrier for holes is the channel's valence edge less the insulator's, and that for electrons is the insulator's conduction edge less the channel's. By our own rule, the glass's valence edge passes over one filled level for every 20 anions, which in oxides usually puts it 0.2 to 0.7 eV under the highest, and with nitrogen can put it further. Its conduction edge passes over up to as many empty levels that are spread over fewer than ten atoms.", "run_times": ["r²SCAN and HSE06 on the channel's crystal in our DFT code (8 atoms): 8 s on 16 vCPUs (Intel Xeon).", "melt, quench and vibrations of the glass with PET-MAD, 6 runs (125 atoms): 2,132 to 4,314 s each on 4 vCPUs (AMD EPYC).", "r²SCAN relaxation of the glass in our DFT code, 6 runs (125 atoms): 94 to 353 s each on 16 vCPUs (AMD EPYC, Intel Xeon).", "levels of the glass in our DFT code, once with HSE06 and twice with dielectric-dependent PBE0, 6 runs (125 atoms): 272 to 484 s each on 16 vCPUs (AMD EPYC, Intel Xeon).", "melt and quench of the insulator on the channel with PET-MAD, 10 runs (295 atoms): 726 to 2,389 s each on 16 vCPUs (AMD EPYC, Intel Xeon).", "r²SCAN relaxation of the stack in our DFT code, 10 runs (391 atoms): 190 to 354 s each on 16 vCPUs (Intel Xeon)."]}